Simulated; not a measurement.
{"formula": "Y2ReB6", "space_group": "Pbam", "property": "relaxed structure and formation energy", "method": {"name": "r²SCAN", "program": "dft", "known_error": "On alloys and other crystals with few anions or none in our tests, it missed measured formation enthalpies by 0.05 eV per atom and volumes by 1.5% on average. Its competing phases and elements may have used any of our builds. Put on one zero, their energies agreed within 0.13 meV per atom in nine of ten, but about one magnetic run in fifty ended in another state."}, "notes": ["A learned potential took the relaxation's first steps, and DFT finished it. No distortion of lower symmetry was looked for, except any that an order of spins or orbitals brings, so the crystal may be unstable against one.", "The values with spin–orbit coupling rest on a further run, with no atom moved. All the others leave it out.", "The hull is built from a list of measured and predicted phases of these elements, in the same method. Most of those were relaxed by a learned potential and then loosely by DFT, which in a few left the potential's cell as it was.", "In our tests the cohesive energies of 22 transition metals missed by 0.4 eV per atom on average, and a compound carries its elements' errors in proportion.", "The states at the Fermi level are averaged over about 0.1 eV.", "A label such as Y1 counts that element's sites, in the structure's order.", "The formation energy is relative to hcp Y (ferromagnetic in r²SCAN, unlike the real metal; the moments lower that metal by about 40 meV per Y atom), hcp Re and α-rhombohedral B.", "Our list of phases has no other structure of this formula, so none was compared."], "structure": {"cell": {"a": 9.178, "b": 11.556, "c": 3.68}, "sites": [["Y", "4g", 0.0575, 0.1305, 0], ["Y", "4g", 0.1763, 0.4141, 0], ["Re", "4g", 0.1382, 0.6792, 0], ["B", "4h", 0.0174, 0.2883, 0.5], ["B", "4h", 0.0533, 0.5675, 0.5], ["B", "4h", 0.1001, 0.9719, 0.5], ["B", "4h", 0.1306, 0.8139, 0.5], ["B", "4h", 0.2089, 0.2347, 0.5], ["B", "4h", 0.2516, 0.082, 0.5]], "relaxed_in": "r²SCAN", "before_relaxation": {"source": "a measured one from the Crystallography Open Database", "space_group": "Pbam", "cell": {"a": 9.175, "b": 11.55, "c": 3.673}, "sites": [["Y", "4g", 0.055, 0.131, 0], ["Y", "4g", 0.177, 0.413, 0], ["Re", "4g", 0.138, 0.678, 0], ["B", "4h", 0.02, 0.29, 0.5], ["B", "4h", 0.05, 0.56, 0.5], ["B", "4h", 0.11, 0.97, 0.5], ["B", "4h", 0.14, 0.81, 0.5], ["B", "4h", 0.2, 0.24, 0.5], ["B", "4h", 0.25, 0.075, 0.5]]}}, "values": {"formation_energy_eV_per_atom": -0.677, "energy_above_hull_meV_per_atom": 0, "cohesive_energy_eV_per_atom": 6.56, "band_gap_eV": 0.0, "states_at_fermi_level_per_eV_per_atom": 0.19, "unenhanced_sommerfeld_coefficient_mJ_per_K2_per_mol_of_atoms": 0.44, "density_g_per_cm3": 7.3, "volume_Å3_per_atom": 10.84, "magnetic_order": "none", "formation_energy_with_spin_orbit_eV_per_atom": -0.67, "band_gap_with_spin_orbit_eV": 0.0, "states_at_fermi_level_with_spin_orbit_per_eV_per_atom": 0.18, "dimensions_of_bonding": 3, "is_polar": false, "nearest_neighbours_Å": {"B–B": 1.73, "Re–B": 2.36, "Y–B": 2.6}, "neighbours": {"Y1": "12 B (4 at 2.60, 6 at 2.62 and 2 at 2.63 Å), 2 Re at 2.84 and 2.85 Å and 6 Y at 3.19 to 3.68 Å", "Y2": "14 B at 2.75 to 2.84 Å, 3 Re (2 at 3.08 and 1 at 3.20 Å) and 5 Y at 3.45 to 3.68 Å", "Re": "10 B at 2.36 to 2.41 Å and 5 Y at 2.84 to 3.20 Å", "B1, B2, B4 and B5": "3 B at 1.73 to 1.86 Å, 2 Re at 2.36 to 2.41 Å and 4 Y at 2.60 to 2.81 Å", "B3": "3 B (1 at 1.85, 1 at 1.88 and 1 at 1.95 Å) and 6 Y (2 at 2.62, 2 at 2.63 and 2 at 2.84 Å)", "B6": "3 B (1 at 1.80, 1 at 1.81 and 1 at 1.88 Å), 2 Re at 2.38 Å and 4 Y (2 at 2.62 and 2 at 2.75 Å)"}, "shortest_distances_of_other_pairs_Å": {"Re–Re": 3.68}, "lowest_mixture_of_other_formulas": [{"formula": "Y3ReB7", "space_group": "Cmcm", "share_of_atoms": 0.489, "formation_energy_eV_per_atom": -0.668, "structure_is_from": "the Materials Project"}, {"formula": "YReB4", "space_group": "Pbam", "share_of_atoms": 0.4, "formation_energy_eV_per_atom": -0.639, "structure_is_from": "the Materials Project"}, {"formula": "YB4", "space_group": "P4/mbm", "share_of_atoms": 0.111, "formation_energy_eV_per_atom": -0.66, "structure_is_from": "the Materials Project"}], "energy_above_that_mixture_meV_per_atom": -21}, "measured": ["Measured at an unlisted temperature: a = 9.175 Å, b = 11.550 Å and c = 3.673 Å (Kristallografiya 17, 658, 1972; COD 1511641). The relaxed volume is 0.3% larger. In the measured cell, the relaxed fractional coordinates put every atom within 0.11 Å of its measured place.", "Measured: volume 10.81 Å³/atom (diffraction)."], "notes_on_the_results": {"notes": ["The relaxed crystal is itself among the listed phases, one from the Materials Project, and the Materials Project or the COD lists a sample in its space group.", "No lower state came from starting with parallel or opposed spins."]}, "run_times": {"relaxation_and_ground_state": ["The learned potential PET-MAD, first guess at the structure, which DFT may not use (36 atoms): 13 s on 4 vCPUs (AMD EPYC).", "r²SCAN single point (36 atoms, 24 k-points, spin-polarised): 31 s on 4 vCPUs (AMD EPYC).", "r²SCAN single point, 11 runs: from 9 s (36 atoms, 108 k-points, light settings) to 43 s (72 atoms, 54 k-points, spin-polarised, light settings) on 16 vCPUs (AMD EPYC), summing to 4.0 min.", "r²SCAN relaxation (36 atoms, 108 k-points, 6 steps): 22 s on 16 vCPUs (AMD EPYC).", "r²SCAN single point with band energies (36 atoms, 144 k-points, bands at 132 k-points): 31 s on 16 vCPUs (AMD EPYC).", "r²SCAN single point with density of states (36 atoms, 48 k-points, 384-point k-mesh for the density of states): 19 s on 16 vCPUs (AMD EPYC).", "r²SCAN+SOC single point with density of states (36 atoms, 48 k-points, 384-point k-mesh for the density of states): 77 s on 16 vCPUs (AMD EPYC).", "Together these used 1.8 vCPU-hours."]}}